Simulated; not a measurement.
{"title": "Cl* + H* → HCl(g), at neighbouring atoms of two dimers in one row (Si–Cl and Ge–H) on Si(001)-2×1", "sort": "recombinative desorption", "process": "epitaxy on Si from the vapour, or its doping, pretreatment or contamination", "equation": "Cl* + H* → HCl(g)", "surface": "Si(001)-2×1: rows of dimers, eight to a cell. It is clean but for the reacting site. The site is neighbouring atoms of two dimers in one row (Si and Ge), of which the first bears Cl and the second H. In the equation, * marks a group on the surface.", "series": [{"series": "recombinative desorption, as the reaction changes (crystal: Si; face: (001)-2×1; cover of the other sites: none; site: neighbouring atoms of two dimers in one row; site's atoms: Si and Ge)", "what_changes": "the reaction", "here": "Cl* + H* → HCl(g), at neighbouring atoms of two dimers in one row (Si–Cl and Ge–H)"}, {"series": "recombinative desorption, as the site's atoms change (reaction: Cl* + H* → HCl(g); crystal: Si; face: (001)-2×1; cover of the other sites: none; site: neighbouring atoms of two dimers in one row)", "what_changes": "the site's atoms", "here": "at neighbouring atoms of two dimers in one row (Si–Cl and Ge–H)"}, {"series": "recombinative desorption, as the site changes (reaction: Cl* + H* → HCl(g); crystal: Si; face: (001)-2×1; cover of the other sites: none; site's atoms: Si and Ge)", "what_changes": "the site", "here": "at neighbouring atoms of two dimers in one row (Si–Cl and Ge–H)"}, {"series": "recombinative desorption, as the crystal changes (reaction: Cl* + H* → HCl(g); face: (001)-2×1; cover of the other sites: none; strain: that of growth on Si; at neighbouring atoms of two dimers in one row (Si–Cl and Ge–H))", "what_changes": "the crystal", "here": "Si"}, {"series": "recombinative desorption, as the cover of the other sites changes (reaction: Cl* + H* → HCl(g); crystal: Si; face: (001)-2×1; at neighbouring atoms of two dimers in one row (Si–Cl and Ge–H))", "what_changes": "the cover of the other sites", "here": "none"}], "method": {"slab": "The slab has 7 atomic layers, and was built at the bulk's r²SCAN+rVV10 lattice constants. Its lowest two layers are held, as is the underside's ending of H. The top's reconstruction and cover were chosen, and weren't tested against others. For this record DFT relaxed all but the 64 held atoms of the slab's 146 (GeSi₁₁₁H₃₃Cl), in a periodic cell of 15.37 by 15.37 Å at 90° (2.36 nm²) that is 22.5 Å high.", "dft": "Plane-wave PAW DFT in our DFT code, with a cutoff of 510 eV (around which the plane waves fade out), the single k-point (0.25, 0.25), Gaussian smearing of 0.02 eV and a dipole correction. Each gas is one molecule in a box, at the same cutoff. Structures were converged on r²SCAN+rVV10's own forces, to 0.03 eV/Å unless a doubt says otherwise, by our optimiser, in which a learned potential only chooses the next point. Each energy is then a single point with a search for lower electronic states, magnetic ones included. The values in HSE06-D3(BJ), rev-vdW-DF2 and RPBE are such single points on r²SCAN+rVV10's structures, and not those methods' own minima or saddles. RPBE has no dispersion term, so can put a state that dispersion binds, as it does a large adsorbed molecule, far too high.", "search": "Paths were searched with the potential PET-MAD (PET-MAD-S 1.6, learned from r²SCAN without spin), with D3(BJ) added. From 1 choice of reacting atoms it relaxed 240 poses with the bonds half made, tried to climb from 1 of them to saddles, and drove the bonds from 30 other starts, and found 29 paths, repeats included. One of the lowest paths was then tried in DFT. A path, or another reaction altogether, may exist.", "zero_point_terms": "They are harmonic, from the vibrations of 9 atoms at and around the reacting bonds, with all the others held. Each is for r²SCAN+rVV10's own states, and needn't suit a method whose value is between others."}, "known_errors": ["This sort of step missed our check against measurements. Against 6 measured barriers to the desorption of H₂ from Si, Ge and diamond, and of HCl and HBr from Ge, with zero-point terms added and the lowest of our mechanisms for each, r²SCAN+rVV10 was off by 0.33 eV on average (15% of their mean size), and too high in 4. On the same structures the error was 0.34 eV (15%) in HSE06-D3(BJ), 0.43 eV (19%) in rev-vdW-DF2, 0.49 eV (21%) in RPBE. Of 8 differences over 0.3 eV between those cases, r²SCAN+rVV10 had the right sign in 8, and was off by 0.63 eV (39%) on average. Most of the references rest on desorption peaks with an assumed prefactor, and are uncertain by about 15%. The largest misses, on diamond, are each for one mechanism. ", "In 94 random steps of this kind, a second search with two to four times the tries found a path more than 0.1 eV lower, or one with no barrier, in 6, where barriers averaged 1.0 eV. Six slower ones hadn't ended, and neither search can find a mechanism that wasn't among its routes.", "On our structures, mostly of non-metals, VASP's single points repeated 133 of r²SCAN+rVV10's barriers to 0.008 eV on average (1% of their mean size), and 159 reaction energies to 0.012 eV (1%). A finer k-mesh moved such values by under 0.01 eV on average (under 1%), and by 0.17 eV at most.", "Energies are electronic ones, extrapolated to no smearing, with no zero-point, thermal or entropy terms and no spin–orbit coupling. They hold for this slab and coverage, and the slab's size wasn't varied for this case."], "reacting_bonds": {"where_the_product's_search_began": "the two groups join and leave", "bonds_to_form": ["Cl146–H145"], "bonds_to_break": ["Ge15–H145"], "bonds_free_to_break_or_stay": ["Si11–Cl146"]}, "outcome": "No path for this step was found, so the barrier is unknown. One search ended thus: “The path has a hump, beyond which no minimum was found.” The product is the lowest that a separate search with the potential found, relaxed by DFT.", "values": [{"quantity": "barrier", "definition": "No path was found.", "eV": null}, {"quantity": "reaction energy", "definition": "The energy of the products apart less that of the surface before the step. It's negative where the step releases energy. The surface after is the lowest of 4 relaxed forms.", "eV": {"r²SCAN+rVV10": 2.35, "HSE06-D3(BJ)": 2.24, "rev-vdW-DF2": 1.85, "RPBE": 1.51}, "agreement": "The slab's 3 methods with dispersion agree on the sign, and span 0.50 eV, or 21% of r²SCAN+rVV10's value. RPBE, without dispersion, has the same sign as r²SCAN+rVV10.", "zero_point_term_to_add_eV": {"r²SCAN+rVV10": -0.08}}], "notes": ["The path was built on another form of the surface, to which the potential relaxed it. In DFT that lies 0.17 eV below the prepared one, whose place it takes as the reference.", "HSE06-D3(BJ)'s values are less sure, since the program warned of the surface before the step and the surface after the step (dispersion reference change)."], "states": {"about": "All of these are r²SCAN+rVV10's, unless a key names another method. An atom's number is its place in the cell, and a bonded neighbour is any atom within about 1.3 times the sum of the covalent radii, which at a saddle can be a mere contact. Energies count from the surface before the step, with any arriving gas far away. Stiff vibrations are the harmonic ones above 1300 cm⁻¹, of the atoms around the reacting bonds alone. Bader's charges are left out where their basins were doubtful, and on a slab with covalent bonds between like atoms, where their signs can mislead. Löwdin's are on another scale, and are too positive by the electrons that their orbitals miss, as their mean shows. Atoms' moments are Hirshfeld's. A slab's gap and edges are those of the whole thin slab at its k-points, surface states and underside included, so they aren't the material's own. Those points omit Γ, so they can overstate even the slab's gap, and serve only to compare states. Where a molecule has no bound empty level, its LUMO is a state of its box. The dipole is the whole cell's, and is positive where its positive end is on top.", "in_order": [{"state": "the surface before the step", "is": "a minimum", "energy_eV": 0.0, "lengths_Å": {"Cl146–H145": 3.88, "Ge15–H145": 1.53, "Si11–Cl146": 2.08}, "stiff_vibrations_per_cm": [2083], "bonded_neighbours_Å": {"Si11": "Cl146 2.08, Si27 2.35, Si23 2.35, Si12 2.40", "Ge15": "H145 1.53, Si31 2.40, Si27 2.40, Si16 2.44", "H145": "Ge15 1.53", "Cl146": "Si11 2.08"}, "loewdin_charges_e": {"Si11": 0.38, "Ge15": 0.06, "H145": 0.0, "Cl146": -0.23, "mean of all atoms": 0.04}, "moments_muB": {"cell": 0.0, "Si16": -0.57, "Si12": 0.55}, "gap_eV": {"r²SCAN+rVV10": 0.59, "HSE06-D3(BJ)": 0.95}, "band_edges_from_the_vacuum_eV": {"r²SCAN+rVV10": {"highest_filled": -5.31, "lowest_empty": -4.72}, "HSE06-D3(BJ)": {"highest_filled": -5.47, "lowest_empty": -4.52}}, "dipole_e_Å": -0.33}, {"state": "the surface after the step", "is": "a minimum", "bonded_neighbours_Å": {"Si11": "Si27 2.32, Si23 2.33, Si12 2.34", "Ge15": "Si16 2.45, Si31 2.47, Si27 2.47"}, "loewdin_charges_e": {"Si11": 0.24, "Ge15": -0.16, "mean of all atoms": 0.04}, "gap_eV": {"r²SCAN+rVV10": 0.59, "HSE06-D3(BJ)": 0.97}, "band_edges_from_the_vacuum_eV": {"r²SCAN+rVV10": {"highest_filled": -5.33, "lowest_empty": -4.74}, "HSE06-D3(BJ)": {"highest_filled": -5.49, "lowest_empty": -4.52}}, "dipole_e_Å": -0.3}, {"state": "the leaving gas", "is": "a molecule of HCl", "lengths_Å": {"Cl146–H145": 1.28}, "stiff_vibrations_per_cm": [2975], "bonded_neighbours_Å": {"H145": "Cl146 1.28", "Cl146": "H145 1.28"}, "loewdin_charges_e": {"H145": 0.28, "Cl146": -0.19, "mean of all atoms": 0.05}, "homo_lumo_gap_eV": {"r²SCAN+rVV10": 7.77, "HSE06-D3(BJ)": 8.29}}]}, "structures": {"about": "Positions in Å of the reacting groups and the atoms that hold them, with the vacuum along +z. The slab is periodic in its plane, so two bonded atoms may be printed a cell apart. The minima and saddles are r²SCAN+rVV10's.", "the surface before the step": "Si11 8.37 7.66 14.95; Si12 10.77 7.69 14.93; Ge15 8.43 11.52 15.04; Si16 10.86 11.55 14.94; Si23 7.80 5.69 13.80; Si27 7.78 9.60 13.76; Si31 7.78 13.45 13.75; H145 7.86 11.55 16.46; Cl146 7.62 7.70 16.89", "the surface after the step": "Si11 8.67 7.69 14.52; Si12 10.90 7.69 15.25; Ge15 8.27 11.53 15.41; Si16 10.57 11.53 14.56; Si23 7.79 5.65 13.80; Si27 7.78 9.71 13.81; Si31 7.78 13.35 13.81"}, "run_times": ["relaxations with the learned potential PET-MAD and D3(BJ) (146 atoms): 111 s on 8 vCPUs (AMD EPYC).", "r²SCAN+rVV10 relaxation in our DFT code, with the learned potential PET-MAD choosing the steps, 10 runs (144 to 146 atoms): 64 to 534 s each on 16 vCPUs (AMD EPYC, Intel Xeon).", "r²SCAN+rVV10 single point in our DFT code, with a search for lower electronic states, 11 runs (144 to 146 atoms): 116 to 447 s each on 16 vCPUs (AMD EPYC, Intel Xeon).", "search for the step's paths with the learned potential PET-MAD and D3(BJ), 2 runs (146 atoms): 803 to 1,574 s each on 16 vCPUs (AMD EPYC).", "r²SCAN+rVV10 search for saddles and their ends in our DFT code, with the learned potential PET-MAD choosing the steps, 2 runs (146 atoms): 2,410 to 3,544 s each on 16 vCPUs (AMD EPYC).", "search for the lowest product with the learned potential PET-MAD and D3(BJ) (146 atoms): 160 s on 16 vCPUs (Intel Xeon).", "r²SCAN+rVV10 relaxation of a molecule in our DFT code, with the learned potential PET-MAD choosing the steps (2 atoms): 20 s on 8 vCPUs (AMD EPYC).", "r²SCAN+rVV10 single point of a molecule in our DFT code, with a search for lower electronic states (2 atoms): 20 s on 8 vCPUs (AMD EPYC).", "rev-vdW-DF2 single point of a molecule in our DFT code, with a search for lower electronic states (2 atoms): 16 s on 8 vCPUs (Intel Xeon).", "RPBE single point of a molecule in our DFT code, with a search for lower electronic states (2 atoms): 6 s on 8 vCPUs (AMD EPYC).", "HSE06-D3(BJ) single point of a molecule in our DFT code, with a search for lower electronic states (2 atoms): 15 s on 8 vCPUs (Intel Xeon).", "rev-vdW-DF2 single point in our DFT code, with a search for lower electronic states, 2 runs (144 to 146 atoms): 62 to 107 s each on 16 vCPUs (AMD EPYC).", "RPBE single point in our DFT code, with a search for lower electronic states, 2 runs (144 to 146 atoms): 89 to 97 s each on 16 vCPUs (AMD EPYC, Intel Xeon).", "HSE06-D3(BJ) single point in our DFT code, with a search for lower electronic states (146 atoms): 22 s on one H200.", "HSE06-D3(BJ) single point in our DFT code, with a search for lower electronic states (144 atoms): 520 s on 16 vCPUs (AMD EPYC).", "r²SCAN+rVV10 force constants by finite differences in our DFT code, 2 runs (144 to 146 atoms): 353 to 2,241 s each on 16 vCPUs (AMD EPYC).", "r²SCAN+rVV10 force constants by finite differences in our DFT code (2 atoms): 34 s on 8 vCPUs (Intel Xeon)."]}